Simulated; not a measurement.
{"formula": "Ag2PdP2O7", "space_group": "C2/c", "property": "orbital make-up of the electronic states", "method": {"name": "r²SCAN, with Löwdin's projections of the states", "program": "our DFT code", "known_error": "In our tests on 61 crystals, our DFT code and VASP agreed within 0.05 eV on a centre and 1 point on a share nine times in ten, but another choice of orbitals often changes a share by 10 to 60% of itself, and typically moves a centre by 0.1 eV, or by 0.3 for an early metal's d and 0.7 for a metal's p."}, "notes": ["Our DFT code projects the states on free atoms' orbitals, made orthogonal by Löwdin's method, and our own script averages over energy, so counts and shares are approximate.", "A shell's centre is the mean energy of the middle 80% of its filled states, over all its element's atoms, and its marks are the means around their 10% and 90% points. Its count includes its share of the bonds, so a formally empty shell has one too.", "What a shell has below the lowest energy that is counted, as in the 2s bands of N, O and F, is left out, so its count can be short.", "Energies are from the valence-band top, and states are counted down to −12 eV. A shell may have gaps between its marks, so its centre is a mean and needn't be a level. Weight in a distant band can pull a mark far out, and the centre too.", "The shares of the highest filled and the lowest empty state are means over any states that are degenerate with them. Those within 0.3 eV can differ, since a flatter band nearby can outweigh that state.", "The rest of the states lies in shells that aren't named, such as most elements' outer s, or in no orbital, as between the atoms. Most metals' empty p shells aren't projected on, so their neighbours' counts and shares take in part of that weight.", "The remaining notes are on the crystal's structure and ground state.", "r²SCAN puts Cu's and Ag's filled d levels too high, so such a compound's gap is typically 0.8 to 1.5 eV too narrow, and can close."], "values": {"filled_shells": {"Ag 4d": {"electrons_per_atom": 9.9, "centre_eV": -1.73, "lower_mark_eV": -3.7, "upper_mark_eV": -0.7}, "Pd 4d": {"electrons_per_atom": 8.6, "centre_eV": -1.56, "lower_mark_eV": -5.7, "upper_mark_eV": -0.3}, "P 3p": {"electrons_per_atom": 1.1, "centre_eV": -6.75, "lower_mark_eV": -9.9, "upper_mark_eV": -3.0}, "O 2p": {"electrons_per_atom": 5.0, "centre_eV": -4.58, "lower_mark_eV": -8.1, "upper_mark_eV": -1.6}}, "shares_within_0.3_eV_of_the_valence_band_top_percent": {"Pd 4d": 40, "O 2p": 34, "Ag 4d": 23, "the rest": 3}, "shares_within_0.3_eV_of_the_conduction_band_bottom_percent": {"Pd 4d": 55, "O 2p": 27, "P 3p": 4, "Ag 4d": 1, "the rest": 13}, "shares_of_the_highest_filled_state_percent": {"Pd 4d": 37, "O 2p": 35, "Ag 4d": 24, "the rest": 4}, "shares_of_the_lowest_empty_state_percent": {"Pd 4d": 55, "O 2p": 22, "P 3p": 4, "Ag 4d": 1, "the rest": 18}}, "structure": {"cell": {"a": 16.272, "b": 5.554, "c": 8.56, "beta": 120.67}, "sites": [["Ag", "8f", 0.2435, 0.2056, 0.291], ["Pd", "4a", 0, 0, 0], ["P", "8f", 0.1023, 0.3429, 0.849], ["O", "4e", 0, 0.5245, 0.25], ["O", "8f", 0.1061, 0.1908, 0.003], ["O", "8f", 0.1068, 0.1918, 0.7028], ["O", "8f", 0.1792, 0.4692, 0.424]], "relaxed_in": "r²SCAN", "starting_structure": "a measured one from the Crystallography Open Database"}, "ground_state": {"method": "r²SCAN", "program": "our DFT code", "energy_above_hull_meV_per_atom": 0, "magnetic_order": "none"}, "run_times": {"this_property": ["Our DFT code, r²SCAN single point with density of states (24 atoms, 100 k-points, 968-point k-mesh for the density of states): 58 s on 16 vCPUs (AMD EPYC)."]}}